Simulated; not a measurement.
{"formula": "Ta3Rh2Ir", "space_group": "P4/mmm", "property": "relaxed structure and formation energy", "method": {"name": "r²SCAN", "program": "dft", "known_error": "On alloys and other crystals with few anions or none in our tests, it missed measured formation enthalpies by 0.05 eV per atom and volumes by 1.5% on average. Its competing phases and elements may have used any of our builds. Put on one zero, their energies agreed within 0.13 meV per atom in nine of ten, but about one magnetic run in fifty ended in another state."}, "notes": ["A learned potential took the relaxation's first steps, and DFT finished it. No distortion of lower symmetry was looked for, except any that an order of spins or orbitals brings, so the crystal may be unstable against one.", "The values with spin–orbit coupling rest on a further run, with no atom moved. All the others leave it out.", "The hull is built from a list of measured and predicted phases of these elements, in the same method. Most of those were relaxed by a learned potential and then loosely by DFT, which in a few left the potential's cell as it was.", "In our tests the cohesive energies of 22 transition metals missed by 0.4 eV per atom on average, and a compound carries its elements' errors in proportion.", "The states at the Fermi level are averaged over about 0.1 eV.", "A label such as Ta1 counts that element's sites, in the structure's order.", "The formation energy is relative to bcc Ta, fcc Rh and fcc Ir.", "Our list of phases has no other structure of this formula, so none was compared."], "values": {"formation_energy_eV_per_atom": -0.553, "energy_above_hull_meV_per_atom": 53, "cohesive_energy_eV_per_atom": 7.53, "band_gap_eV": 0.0, "states_at_fermi_level_per_eV_per_atom": 0.71, "unenhanced_sommerfeld_coefficient_mJ_per_K2_per_mol_of_atoms": 1.68, "density_g_per_cm3": 16.6, "volume_Å3_per_atom": 15.68, "magnetic_order": "none", "formation_energy_with_spin_orbit_eV_per_atom": -0.556, "band_gap_with_spin_orbit_eV": 0.0, "states_at_fermi_level_with_spin_orbit_per_eV_per_atom": 0.71, "dimensions_of_bonding": 3, "is_polar": false, "nearest_neighbours_Å": {"Ta–Rh": 2.78, "Ta–Ir": 2.79}, "neighbours": {"Ta1": "8 Rh at 2.78 Å and 4 Ta at 2.86 Å [cuboctahedron]", "Ta2": "4 Ir at 2.79 Å, 4 Rh at 2.79 Å and 4 Ta at 2.86 Å [cuboctahedron]", "Rh": "8 Ta (4 at 2.78 and 4 at 2.79 Å) and 4 Rh at 2.86 Å [cuboctahedron]", "Ir": "8 Ta at 2.79 Å and 4 Ir at 2.86 Å [cuboctahedron]"}, "shortest_distances_of_other_pairs_Å": {"Rh–Ir": 3.85}, "lowest_mixture_of_other_formulas": [{"formula": "TaRh2", "space_group": "I4_1/amd", "share_of_atoms": 0.5, "formation_energy_eV_per_atom": -0.633, "structure_is_from": "our own calculations"}, {"formula": "Ta3Ir", "space_group": "Pm-3n", "share_of_atoms": 0.333, "formation_energy_eV_per_atom": -0.542, "structure_is_by_analogy": true}, {"formula": "TaIr", "space_group": "Cmcm", "share_of_atoms": 0.167, "formation_energy_eV_per_atom": -0.652, "structure_is_by_analogy": true}], "energy_above_that_mixture_meV_per_atom": 53}, "structure": {"cell": {"a": 2.861, "c": 11.492}, "sites": [["Ta", "1a", 0, 0, 0], ["Ta", "2g", 0, 0, 0.3328], ["Rh", "2h", 0.5, 0.5, 0.1654], ["Ir", "1d", 0.5, 0.5, 0.5]], "relaxed_in": "r²SCAN", "before_relaxation": {"source": "a calculated one from the Alexandria database", "space_group": "P4/mmm", "cell": {"a": 2.888, "c": 11.522}, "sites": [["Ta", "1a", 0, 0, 0], ["Ta", "2g", 0, 0, 0.3328], ["Rh", "2h", 0.5, 0.5, 0.1655], ["Ir", "1d", 0.5, 0.5, 0.5]]}}, "notes_on_the_results": {"notes": ["The TaIr in the mixture lies 11 meV per atom below a measured form, which is in space group Pmma (COD 1523600).", "No lower state came from starting with parallel or opposed spins."]}, "run_times": {"relaxation_and_ground_state": ["The learned potential PET-MAD, first guess at the structure, which DFT may not use (6 atoms): 18 s on 4 vCPUs (AMD EPYC).", "r²SCAN single point, 14 runs: from 6 s (6 atoms, 324 k-points, light settings) to 29 s (12 atoms, 200 k-points, spin-polarised, light settings) on 4 vCPUs (AMD EPYC), summing to 2.9 min.", "r²SCAN relaxation (6 atoms, 392 k-points, 5 steps): 13 s on 4 vCPUs (AMD EPYC).", "r²SCAN relaxation (6 atoms, 864 k-points, 5 steps): 6 s on 16 vCPUs (AMD EPYC).", "r²SCAN single point with band energies (6 atoms, 484 k-points, bands at 207 k-points): 17 s on 4 vCPUs (AMD EPYC).", "r²SCAN single point with density of states (6 atoms, 200 k-points, 1,600-point k-mesh for the density of states): 13 s on 4 vCPUs (AMD EPYC).", "r²SCAN+SOC single point with density of states (6 atoms, 200 k-points, 1,600-point k-mesh for the density of states): 13 s on 16 vCPUs (AMD EPYC).", "Together these used 21 vCPU-minutes."]}}